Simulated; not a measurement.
{"formula": "HfTi4Te8", "space_group": "C2", "property": "relaxed structure and formation energy", "method": {"name": "r²SCAN+rVV10", "program": "dft", "known_error": "On compounds with a large volume per atom in our tests, it missed measured formation enthalpies by 0.06 eV per atom and volumes by 1.7% on average. Its competing phases and elements may have used any of our builds. Put on one zero, their energies agreed within 0.13 meV per atom in nine of ten, but about one magnetic run in fifty ended in another state."}, "notes": ["A learned potential took the relaxation's first steps, and DFT finished it. No distortion of lower symmetry was looked for, except any that an order of spins or orbitals brings, so the crystal may be unstable against one.", "The values with spin–orbit coupling rest on a further run, with no atom moved and the spins started along c. All the others leave it out.", "The hull is built from a list of measured and predicted phases of these elements, in the same method. Most of those were relaxed by a learned potential and then loosely by DFT, which in a few left the potential's cell as it was.", "In our tests the cohesive energies of 22 transition metals missed by 0.4 eV per atom on average, and a compound carries its elements' errors in proportion.", "The states at the Fermi level are averaged over about 0.1 eV.", "A label such as Ti1 counts that element's sites, in the structure's order.", "The formation energy is relative to hcp Hf, ω-Ti (lower in r²SCAN+rVV10 than its usual form) and trigonal Te.", "Our list of phases has no other structure of this formula, so none was compared.", "r²SCAN+rVV10 can give a metal moments that are too large, or that the real one lacks, and can choose the wrong order."], "caution": "Some of these results are doubtful; see the notes after them.", "values": {"formation_energy_eV_per_atom": -0.819, "energy_above_hull_meV_per_atom": 77, "cohesive_energy_eV_per_atom": 4.39, "band_gap_eV": 0.0, "states_at_fermi_level_per_eV_per_atom": 0.49, "unenhanced_sommerfeld_coefficient_mJ_per_K2_per_mol_of_atoms": 1.15, "density_g_per_cm3": 6.56, "volume_Å3_per_atom": 27.07, "magnetic_order": "ferromagnetic", "kind_of_order_is_decided_in_this_method": false, "net_moment_μB_per_formula_unit": 3.23, "formation_energy_with_spin_orbit_eV_per_atom": -0.812, "band_gap_with_spin_orbit_eV": 0.0, "states_at_fermi_level_with_spin_orbit_per_eV_per_atom": 0.48, "dimensions_of_bonding": 3, "is_polar": true, "nearest_neighbours_Å": {"Ti–Te": 2.69, "Hf–Te": 2.81}, "neighbours": {"Hf": "6 Te (2 at 2.81, 2 at 2.84 and 2 at 2.88 Å) [HfTe₆ octahedron, angles 83 to 100°]", "Ti1 and Ti2": "6 Te at 2.69 to 2.90 Å and 1 Ti at 3.46 Å [TiTe₆ octahedron, angles 81 to 104°]", "Ti3": "6 Te at 2.76 to 2.88 Å [TiTe₆ octahedron, angles 84 to 97°]", "Te1": "1 Hf at 2.81 Å and 3 Ti (1 at 2.85, 1 at 2.87 and 1 at 2.90 Å)", "Te2": "3 Ti (1 at 2.69, 1 at 2.79 and 1 at 2.81 Å) and 1 Hf at 2.88 Å", "Te3": "3 Ti (1 at 2.77, 1 at 2.78 and 1 at 2.88 Å) and 1 Hf at 2.84 Å", "Te4": "3 Ti (1 at 2.76, 1 at 2.79 and 1 at 2.81 Å)"}, "shortest_distances_of_other_pairs_Å": {"Hf–Ti": 3.92}, "lowest_mixture_of_other_formulas": [{"formula": "Ti5Te8", "space_group": "C2/m", "share_of_atoms": 0.5, "formation_energy_eV_per_atom": -0.867, "structure_is_from": "the Materials Project"}, {"formula": "Ti3Te4", "space_group": "C2/m", "share_of_atoms": 0.269, "formation_energy_eV_per_atom": -0.875, "structure_is_from": "the Materials Project"}, {"formula": "HfTe2", "space_group": "P-3m1", "share_of_atoms": 0.231, "formation_energy_eV_per_atom": -0.981, "structure_is_from": "the Materials Project"}], "energy_above_that_mixture_meV_per_atom": 77}, "structure": {"cell": {"a": 13.511, "b": 7.827, "c": 8.058, "beta": 124.33}, "sites": [["Hf", "2a", 0, 0, 0], ["Ti", "2b", 0, 0.5135, 0.5], ["Ti", "2b", 0, 0.9552, 0.5], ["Ti", "4c", 0.2413, 0.7147, 0.5015], ["Te", "4c", 0.0035, 0.2316, 0.2695], ["Te", "4c", 0.0086, 0.7247, 0.7718], ["Te", "4c", 0.2465, 0.4642, 0.7499], ["Te", "4c", 0.2494, 0.9704, 0.7449]], "relaxed_in": "r²SCAN+rVV10", "before_relaxation": {"source": "a calculated one from the Alexandria database", "space_group": "R-3m", "cell": {"a": 7.776, "c": 20.162}, "sites": [["Hf", "3a", 0, 0, 0], ["Ti", "3b", 0, 0, 0.5], ["Ti", "9d", 0.5, 0, 0.5], ["Te", "6c", 0, 0, 0.2488], ["Te", "18h", 0.1621, 0.8379, 0.5842]]}}, "notes_on_the_results": {"notes": ["The crystal's relaxation began in space group R-3m with 13 atoms in the primitive cell, and didn't keep that symmetry.", "Through its 6 Te, Hf shares edges with 6 Ti, and corners with 6 Ti. Through its 6 Te, Ti1 shares edges with 6 Ti, and corners with 6 Hf. Through their 6 Te, Ti2 and Ti3 each share edges with 2 Hf and 6 Ti.", "The magnetic order is undecided, since the lowest states are too close to rank with confidence."]}, "run_times": {"relaxation_and_ground_state": ["The learned potential PET-MAD, first guess at the structure, which DFT may not use (13 atoms): 15 s on 4 vCPUs (AMD EPYC).", "r²SCAN+rVV10 single point, 2 runs (13 atoms): 13 s (5×5×5 k-mesh, light settings) and 16 s (3×3×3 k-mesh, spin-polarised) on 4 vCPUs (Intel Xeon).", "r²SCAN+rVV10 single point, 19 runs (spin-polarised): from 7 s (13 atoms, 128 k-points, light settings) to 2.3 min (26 atoms, 160 k-points) on 16 vCPUs, summing to 16 min.", "r²SCAN+rVV10 relaxation, 5 runs (spin-polarised): from 21 s (13 atoms, 5×5×5 k-mesh, 5 steps) to 7.2 min (26 atoms, 60 k-points, 5 steps) on 16 vCPUs, summing to 13 min.", "r²SCAN+rVV10 single point (26 atoms, 64 k-points, spin-polarised, light settings): 14 min on 16 vCPUs (Intel Xeon).", "r²SCAN+rVV10 single point with band energies (13 atoms, 288 k-points, bands at 183 k-points, spin-polarised): 2.1 min on 16 vCPUs (Intel Xeon).", "r²SCAN+rVV10 single point with density of states (13 atoms, 60 k-points, 480-point k-mesh for the density of states, spin-polarised): 35 s on 16 vCPUs (AMD EPYC).", "r²SCAN+rVV10+SOC single point with density of states (13 atoms, 60 k-points, 480-point k-mesh for the density of states): 6.2 min on 16 vCPUs (Intel Xeon).", "Together these used 14 vCPU-hours."]}}